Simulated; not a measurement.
{"formula": "LiLa2IrO6", "space_group": "P2_1/c", "property": "orbital make-up of the electronic states", "method": {"name": "r²SCAN, with Löwdin's projections of the states", "program": "our DFT code", "known_error": "In our tests on 61 crystals, our DFT code and VASP agreed within 0.05 eV on a centre and 1 point on a share nine times in ten, but another choice of orbitals often changes a share by 10 to 60% of itself, and typically moves a centre by 0.1 eV, or by 0.3 for an early metal's d and 0.7 for a metal's p."}, "notes": ["Our DFT code projects the states on free atoms' orbitals, made orthogonal by Löwdin's method, and our own script averages over energy, so counts and shares are approximate.", "A shell's centre is the mean energy of the middle 80% of its filled states, over all its element's atoms, and its marks are the means around their 10% and 90% points. Its count includes its share of the bonds, so a formally empty shell has one too.", "What a shell has below the lowest energy that is counted, as in the 2s bands of N, O and F, is left out, so its count can be short.", "Energies are from the valence-band top, and states are counted down to −12 eV. A shell may have gaps between its marks, so its centre is a mean and needn't be a level. Weight in a distant band can pull a mark far out, and the centre too.", "The shares of the highest filled and the lowest empty state are means over any states that are degenerate with them. Those within 0.3 eV can differ, since a flatter band nearby can outweigh that state.", "The rest of the states lies in shells that aren't named, such as most elements' outer s, or in no orbital, as between the atoms. Most metals' empty p shells aren't projected on, so their neighbours' counts and shares take in part of that weight.", "The d shell of La is wide enough to take in part of the neighbours' states, so its weight in the filled states can be too high.", "The f shell of La is empty in the free atom, so its count is mixed in from other states, and its weight in the filled states depends much on the projection.", "These states are calculated without spin–orbit coupling, which would split Ir 5d.", "The remaining notes are on the crystal's structure and ground state.", "The magnetic orders were compared without spin–orbit coupling, which is strong on Ir, and can change which is lowest.", "r²SCAN can choose the wrong magnetic order, or give one to a crystal that really has none."], "caution": "The crystal's structure or ground state is in some doubt; see the notes after the results.", "values": {"filled_shells": {"La 5d": {"electrons_per_atom": 1.1, "centre_eV": -3.83, "lower_mark_eV": -6.2, "upper_mark_eV": -1.6}, "La 4f": {"electrons_per_atom": 0.2, "centre_eV": -2.8, "lower_mark_eV": -5.2, "upper_mark_eV": -1.0}, "Ir 5d": {"electrons_per_atom": 6.3, "centre_eV": -4.52, "lower_mark_eV": -6.6, "upper_mark_eV": -0.3}, "O 2p": {"electrons_per_atom": 4.8, "centre_eV": -3.37, "lower_mark_eV": -6.0, "upper_mark_eV": -1.5}}, "shares_within_0.3_eV_of_the_valence_band_top_percent": {"Ir 5d": 49, "O 2p": 42, "La 5d": 5, "La 4f": 2, "the rest": 2}, "shares_within_0.3_eV_of_the_conduction_band_bottom_percent": {"Ir 5d": 53, "O 2p": 39, "La 5d": 4, "La 4f": 2, "the rest": 2}, "shares_of_the_highest_filled_state_percent": {"Ir 5d": 49, "O 2p": 43, "La 5d": 5, "La 4f": 2, "the rest": 2}, "shares_of_the_lowest_empty_state_percent": {"Ir 5d": 55, "O 2p": 36, "La 5d": 6, "La 4f": 1, "the rest": 3}}, "structure": {"cell": {"a": 5.528, "b": 5.627, "c": 9.566, "beta": 124.04}, "sites": [["Li", "2a", 0, 0, 0], ["La", "4e", 0.2366, 0.0505, 0.7456], ["Ir", "2d", 0.5, 0, 0.5], ["O", "4e", 0.1663, 0.1993, 0.4558], ["O", "4e", 0.2679, 0.7203, 0.4592], ["O", "4e", 0.3325, 0.0171, 0.2541]], "relaxed_in": "r²SCAN", "starting_structure": "a measured one from the Crystallography Open Database"}, "ground_state": {"method": "r²SCAN", "program": "our DFT code", "energy_above_hull_meV_per_atom": 0, "magnetic_order": "antiferromagnetic"}, "notes_on_the_results": {"notes": ["The remaining notes are on the crystal's structure and ground state.", "The ground state's band edges weren't searched for again with spin–orbit coupling, so its gap with that may be too wide.", "Without a U, the gap in r²SCAN of a compound with moments on an open d shell can be several times too narrow.", "By the formula's charges, its Ir has four 5d electrons, and in an octahedron spin–orbit coupling usually leaves such an ion with no moment (J = 0). So the real crystal may well have no moments on Ir, and no order of them. In our tests K₂OsBr₆ and Ba₂YIrO₆ kept their moments even with the coupling, though both are really non-magnetic (Warzanowski et al., doi:10.1103/PhysRevB.108.125120, 2023; and Hammerath et al., arXiv:1707.06027, 2017)."]}, "run_times": {"this_property": ["Our DFT code, r²SCAN single point with density of states (40 atoms, 72 k-points, 350-point k-mesh for the density of states, spin-polarised): 4.0 min on 16 vCPUs (AMD EPYC)."]}}